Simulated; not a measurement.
{"material": "amorphous SiO₂/largely crystalline HfO₂ with an oxide layer of 75% V and 25% Be", "family": "dipole layers between amorphous silica and largely crystalline hafnia", "design": {"dopant": "Be", "codopant": "V", "share": 75}, "added_cations_1e14_per_cm2": {"Be": 1.81, "V": 5.44}, "method": "Learned potentials made this structure. NEP89 quenched the two films, and PET-MAD relaxed them, and then, with every mass set to 25 u, melted the middle of the stack at 5000 K, held it at 3200 K for 4.5 ps, cooled it to 1400 K in 9 ps and then to 100 K, and relaxed it. r²SCAN at 500 eV (PAW, Γ point, dipole correction) then relaxed it for up to 12 steps, towards 0.12 eV/Å. Atoms tagged 0 stayed where the potentials put them, and those tagged 2 moved as one body. The undoped stacks' and crystalline oxides' values were calculated beforehand in the DFT code, with the same PAW files. A threshold shift is the vacuum step of a blank, which is the same stack with a layer of HfO₂, less this stack's.", "check_against_measurements": "This method missed its check: for six elements, differences between mean shifts were 0.32 V off, where 0.25 was allowed and predicting no change gives 0.44. That supports a large change's direction, and not its size. The other quantities are unchecked. No measured shift was compared for Be. No measured shift was compared for V.", "limits": "There is no silicon channel, gate metal or fixed charge, and the layer was put at the interface by hand. The potentials have no explicit long-range electrostatics. PET-MAD's energies favour large dipoles more than r²SCAN's do, so it probably exaggerates differences between layers. The slab's free faces can set its gap. The melt's height is fixed by an assumed volume for each oxide, which the added thickness mostly repeats.", "note": "This is one small glass. Its step scatters from glass to glass by 0.6 to 1.2 V, depending on the layer, so only the mean of many is a prediction. A state's shares are as the DFT code divides it among the atoms, and another division would give other shares.", "zero_of_the_shifts": "The blank only adds HfO₂ to HfO₂, which should shift nothing, yet its vacuum step lies 0.26 ± 0.05 V from that of the stack with no layer, for an unknown cause. So the zero of these shifts is unsure by about that much, and those from the blank were mostly more negative than the measured ones.", "threshold_shift_of_all_cells_V": {"mean": 0.0, "standard_error": 0.072, "cells": 127, "mean_from_the_stack_with_no_layer": 0.265}, "r2SCAN": {"vacuum_step_hafnia_less_silica_eV": -2.822, "slab_gap_eV": 1.306, "highest_filled_state_shares": {"O": 0.95, "Si": 0.04, "Hf": 0.0, "V": 0.0, "Be": 0.01}, "lowest_empty_state_shares": {"O": 0.22, "Si": 0.0, "Hf": 0.02, "V": 0.76, "Be": 0.0}, "threshold_shift_V": 1.677, "largest_force_left_eV_per_angstrom": 0.11, "dopants": {"Be": {"effective_coordination_number": 2.62, "oxygen_bond_angstrom": 1.523, "share_of_its_oxygens_on_Si": 0.83, "share_of_its_oxygens_on_Hf": 0.0}, "V": {"effective_coordination_number": 3.88, "oxygen_bond_angstrom": 1.714, "share_of_its_oxygens_on_Si": 0.18, "share_of_its_oxygens_on_Hf": 0.68}}, "Si_O_Si_bridges": 42, "oxygens_on_one_Si": 12, "O_O_bonds": 0}, "structure_from_the_learned_potentials": {"cell_angstrom": [10.5, 10.5, 29.0], "elements": "O O O O O O O O O Si O O Si Si O Si Si Si O O O O O O O Si O O O O O Si O O O O O O O O O O Si Si Si O Si O O O Si O O O Si Si O O Si Si Si O Si O Si Si O O Si O Si Si O Hf O O Hf Hf Hf O O Hf Hf O O O O Hf O O O O Hf Hf Hf Hf Hf O O O O Hf Hf O O O Hf O Hf O O O Hf Hf O O Hf O O Hf O Hf O O O Hf Hf O O O O O O Hf O O O O O O O O O O O V O V O O O O O O O O Be O O V O V V O Be O V O O", "tags": "0110111011010100010100100010011100100001110011011111110100010000010011112111221212211112112211111122211222221222112122222212122111112212221211111111111111111111111111111", "positions_angstrom": [[2.528, 2.356, 7.617], [2.31, 8.793, 10.604], [8.117, 1.651, 9.16], [9.384, 2.866, 5.344], [0.164, 1.15, 12.429], [6.824, 3.571, 11.427], [8.122, 7.511, 14.398], [5.701, 1.542, 8.003], [9.568, 3.227, 11.326], [1.583, 7.58, 9.794], [9.777, 0.232, 5.614], [8.062, 1.312, 12.294], [1.121, 2.605, 8.391], [8.168, 8.265, 12.949], [4.651, 5.591, 5.075], [5.046, 5.304, 8.229], [5.757, 1.38, 6.39], [8.762, 0.102, 9.183], [10.267, 6.33, 7.43], [8.935, 1.945, 18.215], [6.161, 8.542, 7.732], [0.676, 4.146, 8.235], [3.274, 7.472, 12.613], [8.3, 8.687, 6.063], [2.06, 7.514, 8.215], [2.782, 2.344, 5.999], [1.898, 9.825, 12.992], [6.246, 7.569, 5.289], [6.214, 5.723, 7.197], [7.245, 10.022, 9.218], [9.525, 10.353, 10.577], [8.152, 2.958, 11.99], [2.756, 3.814, 5.311], [6.211, 10.37, 5.915], [5.812, 0.804, 10.731], [10.495, 1.789, 7.55], [9.468, 9.701, 8.069], [2.093, 6.323, 5.906], [4.251, 1.66, 5.777], [5.383, 8.711, 10.307], [1.142, 2.163, 9.926], [7.642, 7.409, 9.544], [6.706, 8.83, 6.235], [8.045, 3.649, 5.931], [2.955, 9.006, 12.096], [4.302, 9.881, 12.262], [3.29, 5.213, 5.893], [1.712, 9.606, 18.032], [9.265, 9.484, 13.063], [4.984, 6.669, 9.115], [1.401, 0.775, 13.492], [5.425, 4.148, 9.258], [6.852, 9.114, 12.402], [8.676, 7.151, 11.863], [1.117, 7.121, 6.944], [5.692, 9.796, 11.438], [1.428, 1.684, 5.35], [7.371, 4.934, 5.103], [9.78, 4.975, 8.196], [9.294, 0.284, 12.119], [6.162, 5.963, 5.592], [6.855, 2.518, 5.954], [9.676, 9.382, 6.498], [8.59, 4.231, 7.371], [10.389, 1.69, 5.918], [6.113, 7.842, 9.167], [3.717, 4.89, 7.424], [0.492, 8.458, 6.253], [9.008, 6.922, 10.27], [9.246, 5.428, 9.668], [6.555, 1.028, 9.284], [7.517, 7.235, 15.913], [3.494, 9.118, 23.925], [8.528, 3.206, 20.024], [2.126, 4.95, 13.015], [1.78, 6.899, 18.759], [1.745, 2.717, 23.495], [1.746, 7.966, 23.493], [0.053, 3.352, 17.548], [6.997, 6.677, 23.862], [0.028, 2.754, 20.062], [3.494, 5.302, 22.394], [5.246, 7.965, 23.494], [0.982, 3.758, 15.833], [8.417, 1.208, 15.532], [6.511, 5.909, 15.727], [7.283, 5.025, 20.271], [10.499, 0.053, 22.394], [10.041, 7.975, 19.536], [5.398, 0.303, 15.32], [10.493, 3.868, 23.918], [5.244, 9.433, 22.105], [1.943, 2.01, 19.835], [5.231, 4.363, 19.513], [5.275, 7.888, 20.046], [2.173, 0.359, 16.587], [4.825, 9.09, 16.766], [6.234, 2.878, 15.522], [10.496, 6.678, 23.861], [3.497, 1.428, 23.867], [1.746, 4.182, 22.103], [8.734, 9.514, 19.817], [2.422, 3.644, 14.549], [8.748, 9.436, 22.101], [1.748, 1.455, 21.913], [8.749, 6.707, 21.907], [8.745, 2.715, 23.488], [10.496, 9.12, 23.919], [5.181, 0.986, 19.504], [6.993, 3.866, 23.914], [5.242, 1.454, 21.907], [6.997, 1.426, 23.858], [8.724, 6.448, 19.196], [1.575, 8.817, 19.755], [5.245, 6.704, 21.91], [8.622, 9.843, 17.81], [5.244, 2.716, 23.488], [8.745, 4.185, 22.1], [8.751, 1.457, 21.905], [10.495, 5.301, 22.393], [1.748, 6.704, 21.91], [6.996, 0.05, 22.392], [3.87, 2.721, 19.631], [3.496, 3.869, 23.921], [8.273, 3.519, 13.583], [6.995, 5.302, 22.393], [3.496, 0.051, 22.399], [0.095, 10.349, 20.313], [3.25, 0.358, 20.247], [7.454, 7.928, 19.867], [3.373, 8.204, 20.349], [5.414, 6.311, 19.007], [1.748, 9.43, 22.101], [8.747, 7.968, 23.49], [7.003, 0.094, 20.305], [3.495, 6.677, 23.865], [10.496, 1.427, 23.865], [5.243, 4.183, 22.099], [5.22, 9.418, 18.729], [6.996, 9.118, 23.918], [8.432, 6.882, 17.22], [8.822, 3.744, 16.181], [3.212, 9.452, 15.739], [4.945, 4.269, 17.518], [4.12, 0.827, 17.562], [3.077, 5.855, 11.934], [0.944, 0.673, 15.037], [4.908, 5.55, 16.32], [4.283, 7.066, 16.711], [6.515, 2.684, 19.669], [2.138, 6.188, 10.502], [4.482, 5.025, 11.617], [9.117, 4.476, 18.578], [0.067, 5.549, 20.306], [6.597, 8.528, 16.17], [10.46, 7.662, 9.991], [5.644, 4.214, 10.742], [3.957, 4.893, 15.084], [1.611, 4.255, 18.569], [8.108, 0.827, 17.225], [2.286, 2.105, 13.288], [5.034, 1.643, 16.148], [7.934, 2.895, 15.118], [6.482, 1.118, 17.597], [0.268, 2.368, 11.117], [1.302, 1.756, 17.926], [1.733, 5.552, 19.676], [3.473, 2.162, 15.62], [3.401, 5.204, 20.316]]}, "structure_after_r2SCAN": {"cell_angstrom": [10.5, 10.5, 29.0], "elements": "O O O O O O O O O Si O O Si Si O Si Si Si O O O O O O O Si O O O O O Si O O O O O O O O O O Si Si Si O Si O O O Si O O O Si Si O O Si Si Si O Si O Si Si O O Si O Si Si O Hf O O Hf Hf Hf O O Hf Hf O O O O Hf O O O O Hf Hf Hf Hf Hf O O O O Hf Hf O O O Hf O Hf O O O Hf Hf O O Hf O O Hf O Hf O O O Hf Hf O O O O O O Hf O O O O O O O O O O O V O V O O O O O O O O Be O O V O V V O Be O V O O", "tags": "0110111011010100010100100010011100100001110011011111110100010000010011112111221212211112112211111122211222221222112122222212122111112212221211111111111111111111111111111", "positions_angstrom": [[2.528, 2.356, 7.617], [2.318, 8.887, 10.552], [8.133, 1.696, 9.125], [9.384, 2.866, 5.344], [0.202, 1.289, 12.39], [6.84, 3.671, 11.431], [8.258, 7.629, 14.319], [5.701, 1.542, 8.003], [9.598, 3.291, 11.195], [1.591, 7.654, 9.77], [9.777, 0.232, 5.614], [8.114, 1.447, 12.304], [1.121, 2.605, 8.391], [8.251, 8.379, 12.875], [4.651, 5.591, 5.075], [5.046, 5.304, 8.229], [5.757, 1.38, 6.39], [8.78, 0.147, 9.154], [10.267, 6.33, 7.43], [9.127, 2.21, 18.084], [6.161, 8.542, 7.732], [0.676, 4.146, 8.235], [3.297, 7.583, 12.569], [8.3, 8.687, 6.063], [2.06, 7.514, 8.215], [2.782, 2.344, 5.999], [1.938, 9.962, 12.918], [6.246, 7.569, 5.289], [6.214, 5.723, 7.197], [7.266, 10.055, 9.21], [9.548, 10.455, 10.556], [8.203, 3.068, 11.906], [2.756, 3.814, 5.311], [6.211, 10.37, 5.915], [5.862, 0.866, 10.715], [10.495, 1.789, 7.55], [9.468, 9.701, 8.069], [2.093, 6.323, 5.906], [4.251, 1.66, 5.777], [5.408, 8.734, 10.306], [1.187, 2.156, 9.917], [7.648, 7.426, 9.526], [6.706, 8.83, 6.235], [8.045, 3.649, 5.931], [2.983, 9.114, 12.033], [4.343, 9.961, 12.212], [3.29, 5.213, 5.893], [1.976, 9.859, 17.886], [9.323, 9.609, 13.023], [4.988, 6.67, 9.126], [1.488, 0.936, 13.387], [5.424, 4.15, 9.26], [6.911, 9.203, 12.365], [8.74, 7.249, 11.815], [1.117, 7.121, 6.944], [5.736, 9.854, 11.4], [1.428, 1.684, 5.35], [7.371, 4.934, 5.103], [9.78, 4.975, 8.196], [9.336, 0.411, 12.087], [6.162, 5.963, 5.592], [6.855, 2.518, 5.954], [9.676, 9.382, 6.498], [8.59, 4.231, 7.371], [10.389, 1.69, 5.918], [6.114, 7.844, 9.161], [3.717, 4.89, 7.424], [0.492, 8.458, 6.253], [9.033, 6.972, 10.224], [9.266, 5.467, 9.664], [6.586, 1.065, 9.26], [7.655, 7.418, 15.818], [3.683, 9.406, 23.768], [8.716, 3.48, 19.877], [2.087, 5.103, 12.944], [1.941, 7.145, 18.587], [1.934, 3.006, 23.338], [1.935, 8.254, 23.335], [0.254, 3.609, 17.427], [7.186, 6.965, 23.704], [0.216, 3.034, 19.943], [3.683, 5.59, 22.237], [5.434, 8.254, 23.336], [1.199, 3.953, 15.734], [8.641, 1.481, 15.406], [6.642, 6.096, 15.654], [7.476, 5.305, 20.124], [10.688, 0.341, 22.237], [10.217, 8.243, 19.36], [5.655, 0.535, 15.217], [10.682, 4.156, 23.761], [5.433, 9.721, 21.948], [2.137, 2.294, 19.689], [5.408, 4.633, 19.339], [5.454, 8.155, 19.882], [2.374, 0.643, 16.429], [4.983, 9.312, 16.608], [6.413, 3.143, 15.408], [10.685, 6.967, 23.704], [3.686, 1.716, 23.71], [1.935, 4.47, 21.946], [8.919, 9.778, 19.656], [2.574, 3.8, 14.395], [8.936, 9.725, 21.944], [1.936, 1.743, 21.756], [8.938, 6.996, 21.75], [8.934, 3.004, 23.331], [10.685, 9.408, 23.762], [5.374, 1.263, 19.342], [7.181, 4.154, 23.757], [5.431, 1.742, 21.75], [7.185, 1.715, 23.701], [8.896, 6.712, 19.064], [1.759, 9.082, 19.591], [5.434, 6.993, 21.752], [8.82, 10.097, 17.646], [5.432, 3.004, 23.331], [8.934, 4.473, 21.943], [8.94, 1.745, 21.748], [10.684, 5.59, 22.236], [1.937, 6.992, 21.752], [7.184, 0.338, 22.235], [4.065, 3.005, 19.503], [3.684, 4.157, 23.763], [8.447, 3.743, 13.46], [7.183, 5.59, 22.236], [3.684, 0.339, 22.241], [0.283, 10.611, 20.157], [3.44, 0.635, 20.096], [7.634, 8.203, 19.738], [3.548, 8.457, 20.196], [5.612, 6.58, 18.835], [1.937, 9.718, 21.944], [8.936, 8.257, 23.332], [7.193, 0.372, 20.146], [3.684, 6.965, 23.708], [10.685, 1.715, 23.707], [5.432, 4.471, 21.941], [5.387, 9.677, 18.57], [7.185, 9.406, 23.761], [8.587, 7.099, 17.112], [9.037, 4.029, 16.041], [3.414, 9.766, 15.554], [5.028, 4.503, 17.374], [4.319, 1.13, 17.428], [3.106, 5.967, 11.898], [1.068, 0.893, 14.95], [5.013, 5.77, 16.162], [4.409, 7.302, 16.545], [6.704, 2.97, 19.493], [2.164, 6.274, 10.485], [4.502, 5.098, 11.619], [9.324, 4.745, 18.447], [0.259, 5.84, 20.16], [6.758, 8.727, 16.068], [10.476, 7.727, 9.949], [5.637, 4.266, 10.736], [4.096, 5.098, 14.902], [1.817, 4.488, 18.482], [8.31, 1.091, 17.082], [2.376, 2.257, 13.134], [5.247, 1.888, 16.003], [8.127, 3.166, 15.005], [6.687, 1.381, 17.468], [0.314, 2.435, 11.076], [1.485, 2.003, 17.806], [1.923, 5.829, 19.542], [3.675, 2.33, 15.42], [3.599, 5.507, 20.166]]}, "run_times": ["melt and quench of 2 cells with the learned potential PET-MAD, 64 runs (169 atoms): 3,076 to 5,686 s each on 4 vCPUs (AMD EPYC, Intel Xeon).", "r²SCAN relaxation, 127 runs (169 atoms): 107 to 1,197 s each on 16 vCPUs (AMD EPYC, Intel Xeon).", "HSE06 single point, 4 runs (169 atoms): 589 to 665 s each on 16 vCPUs (AMD EPYC)."]}